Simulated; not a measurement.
{"formula": "BaAg2VS4", "space_group": "I222", "property": "surface energy and work function", "of": {"face": "(0 0 1)", "termination": "Ag, with 2 S at 0.19 Å beneath it as cut"}, "method": {"name": "r²SCAN on a slab", "program": "dft", "known_error": "In our r²SCAN tests on four faces of Fe and Ni, work functions were 0.25 to 1.0 eV too low, and Fe's mean surface energy matched measurement; other magnets' are untested."}, "notes": ["The slab was started in the crystal's magnetic order, and no other was tried at the face.", "The surface stress is rough: in our test on one face of a metal, it went from 0.8 to 1.9 N/m with the mesh and the thickness.", "The moments are sizes, for each element's outermost atoms, however deep those lie. Each is within a sphere whose radius is about 0.4 of its atom's shortest bond, so a change in that bond at the face changes the value by that alone.", "The cut breaks 8.6 Ag–S (2.82 Å) and 8.6 Ba–S (3.29 Å) bonds per nm², for the two new faces together.", "The slab is bare and stoichiometric. A learned potential (PET-OMat) chose its cut and starting positions, from which r²SCAN relaxed it. A reconstruction may have been missed, and no other thickness was tried.", "The remaining notes are on the crystal's structure and ground state.", "Without a U, r²SCAN can turn an insulating sulfide or selenide with moments into a metal, as r²SCAN did GaV₄S₈ in our tests, though most such metals had no gap in HSE06 either.", "r²SCAN can give a metal moments that are too large, or that the real one lacks, and can choose the wrong order."], "caution": "Some of these results are doubtful; see the notes after them.", "values": {"surface_energy_J_per_m2": 0.33, "work_function_eV": 4.93, "tensile_surface_stress_averaged_over_directions_N_per_m": 0.8, "outer_atoms_move_out_from_slab_middle_A": {"Ag": -0.28}, "moment_within_spheres_of_topmost_atoms_μB": {"V": 0.82}, "their_moment_within_spheres_in_the_crystal_μB": {"V": 0.96}}, "structure": {"cell": {"a": 6.6, "b": 7.079, "c": 8.091}, "sites": [["Ag", "4i", 0, 0, 0.3161], ["Ba", "2b", 0.5, 0, 0], ["V", "2d", 0, 0.5, 0], ["S", "8k", 0.1855, 0.3121, 0.8397]], "relaxed_in": "r²SCAN", "starting_structure": "a calculated one from the Alexandria database", "slab": {"atoms": 24, "thickness_A": 12.1, "surface_cell": {"a": 6.6, "b": 7.08, "gamma": 90.0}}}, "ground_state": {"method": "r²SCAN", "program": "dft", "energy_above_hull_meV_per_atom": 26, "magnetic_order": "ferromagnetic", "kind_of_order_is_decided_in_this_method": false}, "notes_on_the_results": {"notes": ["The atoms of so soft a crystal can stay where the learned potential left them, with forces under the limit, so the outer atoms' moves are unsure.", "The remaining notes are on the crystal's structure and ground state.", "The magnetic order is undecided, since the lowest states are too close to rank with confidence."]}, "run_times": {"this_property": ["The learned potential PET-OMat, first guess at the structure, which DFT may not use (8 atoms): 12 s on 4 vCPUs (AMD EPYC).", "The learned potential PET-OMat, screening and relaxations of candidate slabs, 3 runs (at most 96 atoms): from 33 s (1 face) to 5.8 min (12 faces) on 16 vCPUs, summing to 7.1 min.", "r²SCAN relaxation in a fixed cell, 3 runs (spin-polarised, cell with vacuum): from 98 s (24 atoms, 30 k-points, 6 steps) to 4.5 min (32 atoms, 24 k-points, 7 steps) on 16 vCPUs (Intel Xeon), summing to 9.8 min.", "r²SCAN single point, 6 runs (spin-polarised): from 91 s (24 atoms, 63 k-points, cell with vacuum) to 3.5 min (32 atoms, 54 k-points, cell with vacuum) on 16 vCPUs (Intel Xeon), summing to 15 min.", "Together these used 8.5 vCPU-hours.", "These runs were for 3 cuts of its faces together."]}}